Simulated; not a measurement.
{"series": "On surfaces of ZrF₄, AlCl₂(CH₃) hands one Cl to a metal atom, and leaves with one of the surface's halogen atoms", "what_changes": "the face or the site", "about": "These values are gathered from the members' own records, and the series may have further members that aren't given here. A pair of members is compared in the methods that have both. The methods disagree on it if two put it in opposite orders, each by more than any stated margin, and it's otherwise too close to tell if one is within that margin. Signs are counted likewise. A percentage is null where the mean size is within the margin. Agreement between methods doesn't show that they're right.", "quantities": [{"quantity": "the largest rise on the whole way from the reactants to the products, any desorption included, in eV", "methods_and_checks": ["A model of a step in thermal atomic layer etching. Materials and reagents are varied systematically, so this pair needn't be a known or workable etch. A star marks what is bound to the surface. Each gas is the one written molecule, though some would condense or form dimers, as those of Al and Ga do strongly. Plane-wave PAW DFT on slabs in the DFT code, with no zero-point terms. A learned potential proposed the structures, r²SCAN+rVV10 converged them, and any other method is a single point on those. This sort missed our check against the temperatures at which chlorosilanes begin to exchange Cl for F on fluoride powders, which tests only an order. Over 14 cases, the path's highest point over the free reagent in r²SCAN+rVV10 put 16 of 22 like pairs (73%) in the measured order, where the mark was 75% and chance gives 50%. No other reagent or sort of surface was tested. Si(CH₃)₄, which doesn't react, lay above SiCl₄ on 5 of the 5 fluorides that have both values, where the mark was 5 of 6. No single step's measured barrier was found. RPBE has no dispersion term, so can put a state that dispersion binds, as it does a large adsorbed molecule, far too high. The methods' agreement is therefore also counted without it. A search with twice the effort and another seed led DFT to a highest saddle or a product over 0.1 eV lower in 8 of 28 repeated cases (by up to 1.19 eV), and to another sort of outcome in 3. On bare oxides alone, it found a lower one in 4 of 7. "], "members": [{"member": "β-ZrF₄(-111)", "note": "F* + AlCl₂(CH₃) → Cl* + AlFCl(CH₃). Al goes to a terminal F of the same Zr atom. The Al–F bond is already made at the path's start, and its forming may have a barrier. In r²SCAN+rVV10 this path's own products lie 1.1 eV above the saddle. No path was converged up to one of its minima, so a higher saddle may lie there. In r²SCAN+rVV10 it is the leaving molecule's desorption (with any later settling of the surface), after the exchange, from the most strongly bound state that was found, into which no path was calculated. Along the path alone it's 1.73 eV. Its own record lists a doubt.", "r²SCAN+rVV10": 2.0, "HSE06-D3(BJ)": 1.85, "rev-vdW-DF2": 1.56, "RPBE": 0.4, "ωB97M-V": 1.95}, {"member": "β-ZrF₄(100)", "note": "F* + AlCl₂(CH₃) → Cl* + AlFCl(CH₃). Al goes to a terminal F of the same Zr atom. The Al–F bond is already made at the path's start, and its forming may have a barrier. In r²SCAN+rVV10 this path's own products lie 1.8 eV above the saddle. Its own record lists a doubt.", "r²SCAN+rVV10": 2.03, "HSE06-D3(BJ)": 1.81, "rev-vdW-DF2": 1.52, "RPBE": 0.19, "ωB97M-V": 1.98}], "agreement": {"margin": 0.03, "all methods but RPBE": {"on_each_member's_sign": {"agree": 2, "disagree": 0}, "on_each_pair's_order": {"agree": 0, "disagree": 0, "too_close_to_tell": 1}}, "all methods": {"on_each_member's_sign": {"agree": 2, "disagree": 0}, "on_each_pair's_order": {"agree": 0, "disagree": 0, "too_close_to_tell": 1}}, "HSE06-D3(BJ) against r²SCAN+rVV10": {"on_each_member's_sign": {"agree": 2, "disagree": 0}, "on_each_pair's_order": {"agree": 0, "disagree": 0, "too_close_to_tell": 1}, "mean_difference": -0.185, "mean_absolute_difference_as_percent_of_the_mean_size": 9.2, "mean_absolute_difference_in_changes_between_members_as_percent_of_their_mean_size": null}, "rev-vdW-DF2 against r²SCAN+rVV10": {"on_each_member's_sign": {"agree": 2, "disagree": 0}, "on_each_pair's_order": {"agree": 0, "disagree": 0, "too_close_to_tell": 1}, "mean_difference": -0.475, "mean_absolute_difference_as_percent_of_the_mean_size": 23.6, "mean_absolute_difference_in_changes_between_members_as_percent_of_their_mean_size": null}, "ωB97M-V against r²SCAN+rVV10": {"on_each_member's_sign": {"agree": 2, "disagree": 0}, "on_each_pair's_order": {"agree": 0, "disagree": 0, "too_close_to_tell": 1}, "mean_difference": -0.05, "mean_absolute_difference_as_percent_of_the_mean_size": 2.5, "mean_absolute_difference_in_changes_between_members_as_percent_of_their_mean_size": null}, "RPBE against r²SCAN+rVV10": {"on_each_member's_sign": {"agree": 2, "disagree": 0}, "on_each_pair's_order": {"agree": 0, "disagree": 0, "too_close_to_tell": 1}, "mean_difference": -1.72, "mean_absolute_difference_as_percent_of_the_mean_size": 85.4, "mean_absolute_difference_in_changes_between_members_as_percent_of_their_mean_size": null}}}, {"quantity": "the adsorption energy, in eV", "methods_and_checks": ["A model of a step in thermal atomic layer etching. Materials and reagents are varied systematically, so this pair needn't be a known or workable etch. A star marks what is bound to the surface. Each gas is the one written molecule, though some would condense or form dimers, as those of Al and Ga do strongly. Plane-wave PAW DFT on slabs in the DFT code, with no zero-point terms. A learned potential proposed the structures, r²SCAN+rVV10 converged them, and any other method is a single point on those. This sort missed our check against the temperatures at which chlorosilanes begin to exchange Cl for F on fluoride powders, which tests only an order. Over 14 cases, the path's highest point over the free reagent in r²SCAN+rVV10 put 16 of 22 like pairs (73%) in the measured order, where the mark was 75% and chance gives 50%. No other reagent or sort of surface was tested. Si(CH₃)₄, which doesn't react, lay above SiCl₄ on 5 of the 5 fluorides that have both values, where the mark was 5 of 6. No single step's measured barrier was found. RPBE has no dispersion term, so can put a state that dispersion binds, as it does a large adsorbed molecule, far too high. The methods' agreement is therefore also counted without it. A search with twice the effort and another seed led DFT to a highest saddle or a product over 0.1 eV lower in 8 of 28 repeated cases (by up to 1.19 eV), and to another sort of outcome in 3. On bare oxides alone, it found a lower one in 4 of 7. "], "members": [{"member": "β-ZrF₄(-111)", "note": "F* + AlCl₂(CH₃) → Cl* + AlFCl(CH₃). The gas is bound as an adduct, by its Al to the surface's F. Its own record lists a doubt.", "r²SCAN+rVV10": -1.7, "HSE06-D3(BJ)": -1.62, "rev-vdW-DF2": -1.31, "RPBE": -0.09, "ωB97M-V": -1.64}, {"member": "β-ZrF₄(100)", "note": "F* + AlCl₂(CH₃) → Cl* + AlFCl(CH₃). The gas is bound as an adduct, by its Al to the surface's F. A ligand has all but passed to the surface. Its own record lists a doubt.", "r²SCAN+rVV10": -1.84, "HSE06-D3(BJ)": -1.65, "rev-vdW-DF2": -1.36, "RPBE": 0.03, "ωB97M-V": -1.77}], "agreement": {"margin": 0.03, "all methods but RPBE": {"on_each_member's_sign": {"agree": 2, "disagree": 0}, "on_each_pair's_order": {"agree": 0, "disagree": 0, "too_close_to_tell": 1}}, "all methods": {"on_each_member's_sign": {"agree": 1, "disagree": 0, "too_close_to_tell": 1}, "on_each_pair's_order": {"agree": 0, "disagree": 1}}, "HSE06-D3(BJ) against r²SCAN+rVV10": {"on_each_member's_sign": {"agree": 2, "disagree": 0}, "on_each_pair's_order": {"agree": 0, "disagree": 0, "too_close_to_tell": 1}, "mean_difference": 0.135, "mean_absolute_difference_as_percent_of_the_mean_size": 7.6, "mean_absolute_difference_in_changes_between_members_as_percent_of_their_mean_size": 78.6}, "rev-vdW-DF2 against r²SCAN+rVV10": {"on_each_member's_sign": {"agree": 2, "disagree": 0}, "on_each_pair's_order": {"agree": 1, "disagree": 0}, "mean_difference": 0.435, "mean_absolute_difference_as_percent_of_the_mean_size": 24.6, "mean_absolute_difference_in_changes_between_members_as_percent_of_their_mean_size": 64.3}, "ωB97M-V against r²SCAN+rVV10": {"on_each_member's_sign": {"agree": 2, "disagree": 0}, "on_each_pair's_order": {"agree": 1, "disagree": 0}, "mean_difference": 0.065, "mean_absolute_difference_as_percent_of_the_mean_size": 3.7, "mean_absolute_difference_in_changes_between_members_as_percent_of_their_mean_size": 7.1}, "RPBE against r²SCAN+rVV10": {"on_each_member's_sign": {"agree": 1, "disagree": 0, "too_close_to_tell": 1}, "on_each_pair's_order": {"agree": 0, "disagree": 1}, "mean_difference": 1.74, "mean_absolute_difference_as_percent_of_the_mean_size": 98.3, "mean_absolute_difference_in_changes_between_members_as_percent_of_their_mean_size": 185.7}}}, {"quantity": "the reaction energy, in eV", "methods_and_checks": ["A model of a step in thermal atomic layer etching. Materials and reagents are varied systematically, so this pair needn't be a known or workable etch. A star marks what is bound to the surface. Each gas is the one written molecule, though some would condense or form dimers, as those of Al and Ga do strongly. Plane-wave PAW DFT on slabs in the DFT code, with no zero-point terms. A learned potential proposed the structures, r²SCAN+rVV10 converged them, and any other method is a single point on those. This sort missed our check against the temperatures at which chlorosilanes begin to exchange Cl for F on fluoride powders, which tests only an order. Over 14 cases, the path's highest point over the free reagent in r²SCAN+rVV10 put 16 of 22 like pairs (73%) in the measured order, where the mark was 75% and chance gives 50%. No other reagent or sort of surface was tested. Si(CH₃)₄, which doesn't react, lay above SiCl₄ on 5 of the 5 fluorides that have both values, where the mark was 5 of 6. No single step's measured barrier was found. RPBE has no dispersion term, so can put a state that dispersion binds, as it does a large adsorbed molecule, far too high. The methods' agreement is therefore also counted without it. A search with twice the effort and another seed led DFT to a highest saddle or a product over 0.1 eV lower in 8 of 28 repeated cases (by up to 1.19 eV), and to another sort of outcome in 3. On bare oxides alone, it found a lower one in 4 of 7. "], "members": [{"member": "β-ZrF₄(-111)", "note": "F* + AlCl₂(CH₃) → Cl* + AlFCl(CH₃). Its own record lists a doubt.", "r²SCAN+rVV10": 0.03, "HSE06-D3(BJ)": 0.03, "rev-vdW-DF2": 0.03, "RPBE": 0.12, "ωB97M-V": 0.06}, {"member": "β-ZrF₄(100)", "note": "F* + AlCl₂(CH₃) → Cl* + AlFCl(CH₃). Its own record lists a doubt.", "r²SCAN+rVV10": 0.01, "HSE06-D3(BJ)": 0.01, "rev-vdW-DF2": 0.02, "RPBE": 0.16, "ωB97M-V": 0.03}], "agreement": {"margin": 0.03, "all methods but RPBE": {"on_each_member's_sign": {"agree": 0, "disagree": 0, "too_close_to_tell": 2}, "on_each_pair's_order": {"agree": 0, "disagree": 0, "too_close_to_tell": 1}}, "all methods": {"on_each_member's_sign": {"agree": 0, "disagree": 0, "too_close_to_tell": 2}, "on_each_pair's_order": {"agree": 0, "disagree": 0, "too_close_to_tell": 1}}, "HSE06-D3(BJ) against r²SCAN+rVV10": {"on_each_member's_sign": {"agree": 0, "disagree": 0, "too_close_to_tell": 2}, "on_each_pair's_order": {"agree": 0, "disagree": 0, "too_close_to_tell": 1}, "mean_difference": 0.0, "mean_absolute_difference_as_percent_of_the_mean_size": null, "mean_absolute_difference_in_changes_between_members_as_percent_of_their_mean_size": null}, "rev-vdW-DF2 against r²SCAN+rVV10": {"on_each_member's_sign": {"agree": 0, "disagree": 0, "too_close_to_tell": 2}, "on_each_pair's_order": {"agree": 0, "disagree": 0, "too_close_to_tell": 1}, "mean_difference": 0.005, "mean_absolute_difference_as_percent_of_the_mean_size": null, "mean_absolute_difference_in_changes_between_members_as_percent_of_their_mean_size": null}, "ωB97M-V against r²SCAN+rVV10": {"on_each_member's_sign": {"agree": 0, "disagree": 0, "too_close_to_tell": 2}, "on_each_pair's_order": {"agree": 0, "disagree": 0, "too_close_to_tell": 1}, "mean_difference": 0.025, "mean_absolute_difference_as_percent_of_the_mean_size": null, "mean_absolute_difference_in_changes_between_members_as_percent_of_their_mean_size": null}, "RPBE against r²SCAN+rVV10": {"on_each_member's_sign": {"agree": 0, "disagree": 0, "too_close_to_tell": 2}, "on_each_pair's_order": {"agree": 0, "disagree": 0, "too_close_to_tell": 1}, "mean_difference": 0.12, "mean_absolute_difference_as_percent_of_the_mean_size": null, "mean_absolute_difference_in_changes_between_members_as_percent_of_their_mean_size": null}}}]}